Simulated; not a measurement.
{"film": "amorphous Ga₂O₃", "defect": "one added H", "series": "Added H atoms in amorphous Ga₂O₃, from site to site", "method": "Plane-wave PAW DFT in our DFT code, at the one k-point (¼, ¼, ¼) and at the film's own fixed lattice. r²SCAN found the structures, with the middle of a smooth cutoff at 330 eV in the searches and then at 540 eV. HSE06, DD-PBE0 and HISS are single points at those structures, at 510 eV. DD-PBE0 has 1/ε∞ = 0.307 of exact exchange, by the film's calculated ε∞, and HISS is a double range-separated hybrid. An even number of electrons was relaxed without spin, and then tested for a lower magnetic state in r²SCAN, but in the hybrids only at saddles with a narrow gap. \"HSE06, relaxed\" is no single point, but has each structure converged again in HSE06. At each charge DFT relaxed starting structures about the site, and for a full shell that stayed there a learned potential proposed more. The lowest form at the site was taken, which needn't be the lowest in the cell. Where hops were searched, it then settled, step by step, into any lower minimum that it reaches with its electrons kept, either over less than 0.2 eV or, if that minimum is no hop away, by a way no higher than its lowest hop. Values are for the settled form unless they say otherwise. H was searched throughout one sphere, of radius 3.5 Å about an O, so its forms lie at different places. At +1 it's a hydroxyl. At −1 it was searched as H⁻ on metal, and separately as a hydroxyl beside two electrons that metals trap within 4.2 Å of the H, and a level takes the lower of those in each method unless it says otherwise. That second search mostly began by drawing two metals together as the O between them made way. It had no learned potential, hops or settling, so how fast its form arises is unknown, and charge 0 wasn't started from it. A formation energy has the Fermi level at the conduction edge, counts O from ½O₂ and H from ½H₂ at rest, and has Kumagai and Oba's correction for a charge's images. A level (q/q′) is the Fermi level at which those charges tie. Levels are counted from the same method's conduction edge in the perfect cell, with its atoms at rest, so a negative one is in the gap and a positive one in the band. That edge is at Γ, from a 2×2×2 mesh. Electrons that spread over more than a quarter of the atoms are the band's, and give no value. Atoms' shares and charges, lengths and harmonic wavenumbers are r²SCAN's. A free energy adds the ideal gas and three modes for each atom that comes or goes, and no other change in the film's vibrations or edges. To see whether the glass itself had relaxed, each full shell's form was undone, with any missing O put back in the best of up to 25 holes. A form one hop away wasn't, and may include such a gain. It's the end of one of the lowest few hops, and others may end lower. In, Ga and Zn count as bonded to O within 2.65, 2.35 and 2.5 Å, and to H within 2.45, 2.2 and 2.25. A bond to O is broken or made if it passes that by 0.15 Å on both sides. Coordinates are in Å from the O, the vacant site, the H or the middle of two H.", "film's_making": "The film is modelled by 8 cubic, periodic and stoichiometric cells of 180 atoms, with no surface and no hydrogen of their own. A learned potential cooled each from a melt, at 10 K/ps from 1,900 to 700 K, at no pressure. r²SCAN relaxed the cells to zero pressure, though a cube keeps a shear stress of about 1 GPa, and aged them: it put a vacancy (neutral, and +2) or a proton at each O, or a hydride beside each metal atom, relaxed, undid that and relaxed again, and kept any form that was over 0.04 eV lower with no O–O or metal–metal bond. A wider search can still find lower ones. A sputtered or ALD film isn't made so, and its structure may differ.", "known_errors": "At 34 sites r²SCAN's search was repeated with twice the effort and another seed. Of their 60 forms, 49 kept their energy within 0.05 eV. Seven came out lower, by up to 0.4 eV (about 30% of r²SCAN's gap), and four higher, by up to 0.75. Forms in five compositions were relaxed again in cells eight times as large, in r²SCAN at the lower cutoff and with no new search. Some bare vacancies then gave their electrons to the band, and fell by 0.4 to 1.5 eV (30% of r²SCAN's gap or more), so the small cell can hold forms that a film wouldn't. They were all three neutral ones whose filled level lay within 0.3 eV of the conduction edge, three of 13 from there to 0.7, and seven of nine at +1 within 0.6, but none of 13 deeper forms. With electrons kept at the defect, 39 levels moved by 0.05 eV (root mean square; 4% of that gap), and 81 formation energies by 0.06, but 20 others, in which more than five atoms move over 0.5 Å, by 0.18 (15%). At the same structures, 16 r²SCAN levels differed in VASP by 0.04 eV, and 40 formation energies by 0.07 (root mean squares; 3 and 5% of the gap). From each method's conduction edge, 29 levels lay on average 0.57 eV higher in r²SCAN than in the RPA with G₀W₀'s edge, and 0.40 higher in HSE06 (19 and 14% of G₀W₀'s gap). DD-PBE0's and HISS's differed from the RPA's by 2 and 5% of it (root mean squares), though their gaps are 17% wider. Those tests were made before the hydroxyl was searched at −1. With about twice the starts its energy stayed within 0.05 eV at 17 of 24 sites, fell at six, by up to 0.3 eV (about 25% of r²SCAN's gap), and rose at one, by 0.4. A site then also starts from the whole cell's other minima, which lowered about one in eight, by a median of 0.3 eV and up to 1.2. Others may be missed by as much. In cells eight times as large, 20 forms with two electrons trapped beside one H were relaxed again too. Five of the nine whose filled level lay over r²SCAN's conduction edge or within 0.3 eV of it gave them to the band, but none of 11 deeper ones. With their electrons kept, their levels moved by 0.05 eV (root mean square; 3% of r²SCAN's gap). With the hydroxyl, 13 r²SCAN levels differed in VASP by 0.02 eV (2% of the gap), and 11 lay on average 0.57 eV over the RPA's, HSE06's 0.36 over, DD-PBE0's 0.04 under and HISS's 0.06 over (19, 12, 1 and 2% of G₀W₀'s gap). The correction for images puts its whole charge at the H, which by a model of two point charges lowers its level by about 0.02 eV.", "lab_check": "We found no measured thermodynamic level or formation energy of this defect in an amorphous film, so those and their trends with composition are unchecked. r²SCAN and HSE06 make H a shallow donor in crystalline ZnO, In₂O₃ and β-Ga₂O₃, as H or muonium is observed to be, while DD-PBE0 and HISS put its (+1/−1) level 0.3 eV under β-Ga₂O₃'s conduction edge. In dense amorphous InGaZnO₄ each method makes the lowest H⁺ stabler than the lowest H⁻ up to the conduction edge, in all eight cells, and in HSE06 no neutral atom was stable at any of 58 sites, as measured carriers and muons imply. A hydroxyl beside two trapped electrons, which was searched after that check, is stabler than the cell's lowest H⁺ at the edge in one of them in DD-PBE0 and HISS, and in none in r²SCAN or HSE06. With no bar set, H⁻'s filled level there (at the 50 or so sites where it stood out from the valence band) was on average 27% shallower in HSE06 than a measured state that grows with H but may be OH's, and 3 to 6% deeper in HISS and DD-PBE0. Five of hydrogen's harmonic wavenumbers in crystalline ZnO and In₂O₃ were 5.3% from measured ones in r²SCAN (root mean square, with the stretches' anharmonicity taken out), which just misses our bar of 5%. HSE06's gap of amorphous InGaZnO₄ is 21% under measured ones, and DD-PBE0's and HISS's are 8 to 9% over.", "cell": {"atoms": "Ga72 O108", "side_Å": 12.8, "film's_density_g/cm³": 5.26}, "site": "cell 7, site 75, an O that was chosen at random, apart from its cell's others", "cell's_gap_eV": {"r²SCAN": 2.29, "HSE06": 3.44, "DD-PBE0": 4.74, "HISS": 4.49, "HSE06, relaxed": 3.46}, "calculated_static_permittivity_in_the_correction": 11.1, "charges": [{"charge": "+1", "starting_structures": "59, of which 9 went to another place or bonding", "hydrogen_is": "a hydroxyl", "hydrogen": [{"nearest_O_Å": 0.983, "next_O_Å": 1.81, "between_those_O_Å": 2.73, "nearest_O's_metals": "Ga at 1.87 Å (4 O), Ga at 1.98 Å (5 O)", "Bader_charge_e": 0.63}], "from_the_chosen_site_Å": 2.82, "film's_change": {"furthest_move": "O by 1.98 Å", "move_over_0.5_Å": "5 O and 2 Ga", "bonds_broken": "3 Ga–O", "bonds_made": "2 Ga–O"}, "atoms_within_3.5_Å_xyz": "H 0.00 0.00 0.00; O 0.87 -0.37 -0.27; O -1.74 -0.12 0.51; Ga 1.43 0.14 -1.98; Ga 0.88 -2.31 0.13; O -1.29 2.02 -1.31; Ga -1.94 -1.94 -0.52; O -0.30 -2.52 -1.23; O 1.42 2.02 -1.73; O 1.14 -1.97 1.98; Ga -2.79 0.85 -0.81; Ga -2.04 0.49 2.23; O 0.49 3.06 0.98; Ga 0.10 3.15 -0.83; O -0.63 0.39 3.41", "H's_wavenumbers_cm⁻¹": [3384, 1093, 793], "formation_energy_eV": {"r²SCAN": -0.13, "HSE06": 0.16, "DD-PBE0": 0.74, "HISS": 0.79, "HSE06, relaxed": 0.18}, "of_which_the_images'_correction_in_r²SCAN_eV": 0.14, "a_lower_form_one_hop_away": {"hop": "the proton moves to another O", "barrier_in_r²SCAN_eV": 1.13, "formation_energy_eV": {"r²SCAN": -0.29, "HSE06": -0.12, "DD-PBE0": 0.37, "HISS": 0.19, "HSE06, relaxed": -0.11}}}, {"charge": "0", "searched_without": "any start from the hydroxyl beside trapped electrons, which with one electron may be a form too, and the lowest", "starting_structures": "2, of which 2 gave electrons to the conduction band", "no_form": "r²SCAN found none here, and the hybrids weren't tried."}, {"charge": "−1", "searched_as": "H⁻ on metal", "starting_structures": "45, of which 13 went to another place or bonding and 1 gave electrons to the conduction band", "hydrogen_is": "H on metal", "hydrogen": [{"nearest_O_Å": 2.232, "its_metals": "Ga at 1.65 Å (4 O), Ga at 1.80 Å (5 O)", "Bader_charge_e": -0.47}], "from_the_chosen_site_Å": 2.14, "film's_change": {"furthest_move": "O by 1.89 Å", "move_over_0.5_Å": "7 O and 3 Ga", "bonds_broken": "5 Ga–O", "bonds_made": "4 Ga–O"}, "atoms_within_3.5_Å_xyz": "H 0.00 0.00 0.00; Ga -1.37 -0.89 0.27; Ga 1.25 0.54 -1.17; O -2.05 0.86 -0.19; O 2.21 -0.79 0.26; O 1.61 1.83 0.41; O 0.84 -1.02 -2.13; O -0.60 -2.52 -0.45; Ga 1.24 -2.29 -0.40; O -1.24 -1.55 2.04; Ga -1.40 1.73 -1.81; O 0.47 1.93 -2.22; Ga 0.90 2.33 1.96; Ga 3.27 0.92 0.43; O -1.81 0.18 -2.91; O -0.31 1.41 3.11", "H's_wavenumbers_cm⁻¹": [1733, 962, 760], "highest_filled_Kohn–Sham_level_with_over_8%_on_H,_where_near_or_over_the_valence_edge_eV": {"r²SCAN": -1.77, "HSE06": -2.76, "DD-PBE0": -4.0, "HISS": -3.65, "HSE06, relaxed": -2.75}, "formation_energy_eV": {"r²SCAN": 0.81, "HSE06": 0.59, "DD-PBE0": 0.06, "HISS": 0.28, "HSE06, relaxed": 0.57}, "of_which_the_images'_correction_in_r²SCAN_eV": 0.18}, {"charge": "−1", "searched_as": "a hydroxyl beside two trapped electrons", "starting_structures": "86, of which 15 went to another place or bonding and 1 trapped their charge elsewhere in the film", "hydrogen_is": "a hydroxyl", "hydrogen": [{"nearest_O_Å": 0.985, "next_O_Å": 1.76, "between_those_O_Å": 2.65, "nearest_O's_metals": "Ga at 1.89 Å (4 O), Ga at 2.05 Å (5 O)", "Bader_charge_e": 0.59}], "trapped_electrons": {"of_the_highest_filled_level": "Ga with 3 O has 20% (and gains 0.60 e), Ga with 4 O has 20% (and gains 0.61 e)", "closest_of_those_metals": "Ga–Ga at 2.40 Å, against 3.27 in the perfect film"}, "from_the_chosen_site_Å": 2.57, "film's_change": {"furthest_move": "O by 2.14 Å", "move_over_0.5_Å": "4 O and 2 Ga", "bonds_broken": "6 Ga–O", "bonds_made": "4 Ga–O"}, "atoms_within_3.5_Å_xyz": "H 0.00 0.00 0.00; O -0.64 0.70 0.27; O 0.95 -1.42 0.43; Ga 0.48 -0.56 2.15; O 1.56 0.06 -1.67; Ga -2.18 0.30 -0.76; O 1.55 0.96 1.51; Ga 0.71 2.23 0.43; Ga 0.26 -1.10 -2.23; O -1.45 -0.45 -2.20; Ga 2.69 -1.08 -0.36; Ga -0.30 -2.98 0.11; O 0.36 2.68 -1.33; O -1.31 -1.14 2.54; Ga -2.25 -2.11 1.18; O 0.22 -2.84 -1.68; O -3.24 -0.67 0.47; Ga 1.52 1.75 -2.47", "H's_wavenumbers_cm⁻¹": [3293, 1258, 811], "trapped_electrons'_Kohn–Sham_level_eV": {"r²SCAN": -1.59, "HSE06": -2.4, "DD-PBE0": -3.57, "HISS": -3.16, "HSE06, relaxed": -2.41}, "formation_energy_eV": {"r²SCAN": 0.17, "HSE06": -0.09, "DD-PBE0": -0.62, "HISS": -0.46, "HSE06, relaxed": -0.12}, "of_which_the_images'_correction_in_r²SCAN_eV": 0.08, "relaxed_at_+1,_in_r²SCAN_at_the_lower_cutoff": {"over_the_form_given_at_+1_eV": 1.36, "film's_furthest_atom_from_its_first_place_Å": 1.15}}], "level_(+1/−1)_from_the_conduction_edge_eV": {"r²SCAN": 0.15, "HSE06": -0.12, "DD-PBE0": -0.68, "HISS": -0.62, "HSE06, relaxed": -0.15}, "that_level_with_each_form_at_−1_eV": {"searched as H⁻ on metal": {"r²SCAN": 0.47, "HSE06": 0.22, "DD-PBE0": -0.34, "HISS": -0.26, "HSE06, relaxed": 0.2}, "searched as a hydroxyl beside two trapped electrons": {"r²SCAN": 0.15, "HSE06": -0.12, "DD-PBE0": -0.68, "HISS": -0.62, "HSE06, relaxed": -0.15}}, "that_level_with_the_lower_forms_one_hop_away_eV": {"r²SCAN": 0.23, "HSE06": 0.02, "DD-PBE0": -0.49, "HISS": -0.32, "HSE06, relaxed": 0.0}, "stable_charge_at_the_conduction_edge,_before_any_hop": {"r²SCAN": "+1", "HSE06": "−1", "DD-PBE0": "−1", "HISS": "−1", "HSE06, relaxed": "−1"}, "those_methods_agree_on_it": false, "notes": ["At charge +1, the film doesn't go back once the defect is undone, but in r²SCAN stays 0.41 eV over where it began.", "In HSE06, the other charge is the stable one after that hop.", "In the second form at −1, the film doesn't go back once the defect is undone, but in r²SCAN stays 0.53 eV over where it began."], "note_on_the_runs": "A run of rough relaxations has up to four, with the time of all and the steps of the longest.", "run_times": ["rough r²SCAN relaxations of a search, in our DFT code, 32 runs (180 to 181 atoms): 60 to 635 s each on 8 vCPUs (AMD EPYC).", "relaxations with a learned potential, and not DFT, 2 runs (181 atoms): 7 s each on one shared H100.", "r²SCAN relaxation and single point, in our DFT code, 6 runs (180 to 181 atoms): 182 to 506 s each on 8 vCPUs (AMD EPYC, Intel Xeon).", "single points in HSE06, DD-PBE0, HISS, with the search for lower states, in our DFT code, 3 runs (180 to 181 atoms): 35 to 52 s each on one H200.", "HSE06 relaxation and single point, in our DFT code, 3 runs (180 to 181 atoms): 19 to 37 s each on one H200.", "r²SCAN force constants by finite differences, in our DFT code, 3 runs (181 atoms): 285 to 503 s each on 8 vCPUs (AMD EPYC).", "the molecule H₂ in each method, in our DFT code (2 atoms): 47 s on one H200.", "rough r²SCAN relaxations of a search, in our DFT code, 24 runs (180 to 181 atoms): 279 to 3,341 s each on 4 vCPUs (AMD EPYC, Intel Xeon).", "single points in HSE06, DD-PBE0, HISS, with the search for lower states, in our DFT code (181 atoms): 70 s on one H100.", "HSE06 relaxation and single point, in our DFT code (181 atoms): 24 s on one H100.", "rough r²SCAN relaxations of a search, in our DFT code (180 atoms): 12 s on one H200.", "r²SCAN relaxation and single point, in our DFT code (180 atoms): 14 s on one H200.", "single points in r²SCAN, HSE06, DD-PBE0, HISS, with the search for lower states, in our DFT code (180 atoms): 116 s on one H200.", "single points in HSE06, with the search for lower states, in our DFT code (180 atoms): 36 s on one H200."]}